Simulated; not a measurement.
{"formula": "Sc3RuSi3", "space_group": "Pnma", "property": "vacancy", "of": {"defect": "Ru vacancy", "charge": 0}, "method": {"name": "r²SCAN supercell, relaxed in a fixed cell", "program": "dft", "known_error": "In 25 pure metals the vacancy's energy was 0.3 eV from the measured one on average and up to 1.1 eV off; no alloy or metallic compound was checked, and of magnetic compounds only two oxides, whose O vacancies were 0.3 and 0.9 eV too high."}, "notes": ["It is in a supercell of 84 atoms that repeats every 10.3 Å.", "In the compound the chemical potential of Ru is at most its element's, and wherever it is lower, the vacancy costs less by as much."], "values": {"formation_energy_with_its_atom_put_in_its_element_eV": 2.99, "the_same_with_no_atom_moved_eV": 3.16, "element_as": "hcp Ru (space group P6_3/mmc)", "change_of_net_moment_muB": 0.0}, "structure": {"cell": {"a": 11.701, "b": 3.988, "c": 10.267}, "sites": [["Sc", "4c", 0.0195, 0.25, 0.1226], ["Sc", "4c", 0.1049, 0.25, 0.4212], ["Sc", "4c", 0.2982, 0.25, 0.1605], ["Ru", "4c", 0.1778, 0.25, 0.89], ["Si", "4c", 0.0449, 0.25, 0.6949], ["Si", "4c", 0.3225, 0.25, 0.514], ["Si", "4c", 0.3424, 0.25, 0.7516]], "relaxed_in": "r²SCAN", "starting_structure": "a calculated one from the Materials Project"}, "ground_state": {"method": "r²SCAN", "program": "dft", "energy_above_hull_meV_per_atom": 0, "magnetic_order": "none"}, "notes_on_the_results": {"notes": ["Relaxing moves the nearest atoms: 4 Si by between 0.01 Å inwards and 0.18 Å outwards.", "A learned potential (PET-OMat) gave DFT its first guess, and found no other low minimum by pushing the atoms around this vacancy."]}, "run_times": {"this_property": ["The learned potential PET-OMat, relaxations of a supercell with a vacancy (83 atoms, 1 defect position): 46 s on 16 vCPUs (AMD EPYC).", "r²SCAN relaxation in a fixed cell, 2 runs (3×3×3 k-mesh): 79 s (84 atoms, 4 steps) and 2.8 min (83 atoms, 6 steps) on 16 vCPUs (Intel Xeon).", "r²SCAN single point, 3 runs (83 atoms): from 3.4 min (96 k-points) to 4.6 min (3×3×3 k-mesh, spin-polarised) on 16 vCPUs (Intel Xeon), summing to 12 min.", "r²SCAN single point, 3 runs: from 31 s (28 atoms, 81 k-points) to 6.2 min (28 atoms, 288 k-points) on 4 vCPUs, summing to 9.7 min.", "Together these used 5.3 vCPU-hours.", "Its runs, timed or not, include those on the perfect crystal, but not any shared ones behind its element's energy."]}}